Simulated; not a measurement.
{"material": "amorphous Sb₃₇Ge₃₂S₃₁", "family": "selector and phase-change alloys", "design": {"base": "Ge", "second": "S", "second_percent": 31, "third": "Sb", "third_percent": 37, "fourth": null, "fourth_percent": 0}, "nominal_atomic_percent": {"Ge": 32.0, "S": 31.0, "Sb": 37.0}, "method": "One cell of this glass, which learned potentials quenched from the melt and DFT then relaxed. One cell's values scatter about the glass's. The melts were cooled under a load, which was chosen to bring six trial glasses near their measured densities. So fast a quench leaves more disorder than a real glass has, and the composition may really crystallise or unmix. The cells were relaxed in r²SCAN+rVV10 at one k-point, without spin, first by VASP and then more tightly by our DFT code, which moved this cell's atoms by up to 0.13 Å. The density, the neighbours, the spectrum and HSE06's levels are our DFT code's, of the cells as it left them. The moduli, the formation energy and any dielectric constant are VASP's, of the cells as VASP had left them. A cell counts as relaxed if no force is over 0.15 eV/Å. A learned potential proposes how the ions follow a strain or a field, and directions in which it slides are pinned. That can leave one cell's modulus a fifth too high. The moduli are Voigt's averages, an upper bound. Neighbours are counted within 0.4 Å of the sum of their covalent radii but not across four-membered rings, and their means are over the atoms. The mean bond length averages each kind of bond's median. The formation energy is from the elements' crystals and molecules, whose runs had their own cutoff and k-meshes, with no correction. The electrons' responses are plain r²SCAN's. The spectrum is our DFT code's, of independent electrons on a 2×2×2 mesh, with the empty bands raised by HSE06's shift. Tauc's line is fitted where α is 100,000 to 400,000 per cm. The index is at 1550 nm, from that spectrum alone. The index leaves out the defects' absorption, below the Tauc gap or under 0.25 eV in r²SCAN. A nearly gapless cell's index can be a fifth from the others'. In plain r²SCAN this cell's gap is 0.40 eV at Γ, but 0.07 eV on the spectrum's mesh, so a gap at Γ overstates its band gap.", "check_against_measurements": {"summary": "Against measurements on chalcogenide films and glasses, this method's mean error, and its root-mean-square error in a change, were: density 3% low and 4% (32 cases, and 1 with no value); Young's modulus 14% low and 20% (32 cases); index 7% high and 11% (18 cases); dielectric constant κ 4% high and 24% (8 cases, and 2 with no value); Tauc gap 22% low and 29% (27 cases). Over amorphous materials of all sorts, they were 1% high and 2% for 50 bond lengths, and 1% high and 13% for 53 coordination numbers. Between like materials the Tauc gap did no better than predicting no change. There were too few cases to judge dielectric constant κ. No formation energy or thermal conductivity was compared. The check didn't have our DFT code's relaxation, spectra and levels, so the errors with those are untested.", "properties": {"density": {"bar": "met", "least_change_taken_as_resolved": "10%"}, "Young's modulus": {"bar": "missed, with an error in a change of 20%, against a bar of 13% and 44% for predicting no change", "least_change_taken_as_resolved": "22%"}, "refractive index": {"bar": "missed, with an error in a change of 11%, against a bar of 3.5% and 22% for predicting no change", "least_change_taken_as_resolved": "13%"}, "mean bond length": {"bar": "missed, with an error in a change of 2.7% among films, against a bar of 2% and 22% for predicting no change", "least_change_taken_as_resolved": "4%"}, "mean coordination number": {"bar": "missed, with an error in a change of 13% (15% among films), against a bar of 10% and 69% for predicting no change", "least_change_taken_as_resolved": "17%"}}, "failed": {"Tauc gap, between like materials": "an error in a change of 29%, against a bar of 9% and 24% for predicting no change"}}, "atoms_in_the_cell": {"Ge": 31, "S": 30, "Sb": 36}, "density_g_per_cm3": 4.762, "youngs_modulus_gpa": null, "mean_coordination": 3.072, "mean_bond_length_angstrom": 2.571, "formation_energy_ev_per_atom": -0.01, "refractive_index": null, "bulk_modulus_gpa": null, "shear_modulus_gpa": null, "hse06_gap_between_levels_at_gamma_ev": 0.502, "failures": ["It gave no response to a field. As VASP had left it, its ε∞ was very uneven or far too large, as a level in the gap can make it, and is left out."], "structure_from_the_learned_potential": {"cubic_cell_side_angstrom": 13.765, "positions_angstrom": {"Ge": [[2.691, 5.227, 1.886], [11.543, 9.833, 12.562], [1.944, 13.505, 13.455], [7.573, 11.124, 5.399], [8.856, 7.502, 1.931], [6.123, 2.901, 5.835], [11.854, 7.9, 9.732], [13.382, 13.574, 0.365], [8.386, 12.283, 7.364], [7.762, 11.952, 3.12], [4.862, 7.985, 11.93], [13.503, 2.986, 7.236], [5.647, 6.017, 13.18], [13.158, 1.274, 4.064], [3.194, 3.428, 8.084], [6.492, 0.305, 3.029], [5.515, 10.057, 6.058], [0.419, 10.584, 7.884], [2.997, 1.311, 1.224], [2.621, 6.663, 8.962], [9.975, 2.045, 2.205], [7.359, 6.383, 7.57], [1.585, 8.152, 10.629], [11.069, 13.289, 13.15], [13.568, 10.387, 1.348], [4.869, 12.068, 12.544], [4.397, 9.195, 3.261], [8.075, 6.328, 13.521], [13.488, 3.194, 12.675], [10.821, 5.737, 9.008], [10.977, 4.24, 0.868]], "S": [[12.501, 3.191, 5.275], [4.594, 6.5, 1.4], [1.611, 10.248, 9.863], [2.981, 1.214, 7.856], [2.676, 4.572, 9.959], [2.677, 8.071, 12.587], [6.607, 2.194, 13.313], [11.268, 7.958, 13.715], [13.75, 1.457, 11.084], [10.602, 0.683, 4.068], [10.975, 9.852, 10.427], [8.363, 7.297, 11.456], [13.58, 10.664, 12.856], [11.133, 10.954, 5.057], [0.19, 13.454, 5.633], [9.077, 4.331, 13.334], [1.745, 4.04, 6.487], [9.405, 0.463, 0.634], [0.684, 8.987, 4.134], [9.141, 8.19, 7.348], [13.373, 7.317, 11.286], [7.755, 2.233, 3.144], [2.956, 11.521, 13.615], [10.093, 11.239, 13.486], [12.875, 8.591, 7.825], [10.254, 2.135, 10.231], [13.712, 12.436, 2.312], [10.419, 5.664, 2.596], [5.294, 3.986, 7.741], [13.268, 1.974, 0.935]], "Sb": [[11.304, 9.115, 2.178], [3.519, 11.258, 4.793], [2.14, 9.141, 6.142], [7.857, 12.864, 11.244], [2.554, 1.705, 3.793], [6.508, 9.99, 12.786], [6.703, 9.741, 1.939], [4.791, 0.491, 5.111], [0.448, 6.515, 1.119], [5.042, 7.48, 5.322], [6.434, 1.236, 10.027], [4.975, 10.283, 8.673], [9.311, 9.195, 5.037], [10.99, 12.855, 7.439], [4.238, 13.054, 10.084], [8.601, 4.474, 5.787], [6.169, 4.262, 2.19], [7.762, 10.666, 9.377], [5.388, 0.402, 0.573], [5.158, 7.485, 9.278], [1.926, 8.882, 1.92], [0.496, 0.487, 7.877], [7.473, 1.002, 7.405], [2.585, 3.521, 13.609], [10.553, 13.499, 10.456], [10.465, 12.193, 2.935], [13.178, 4.602, 9.336], [7.338, 6.275, 3.908], [3.93, 4.193, 4.053], [12.592, 6.872, 3.507], [0.539, 6.394, 7.222], [4.998, 3.671, 12.034], [10.659, 6.368, 6.457], [10.182, 1.992, 7.752], [2.454, 1.197, 11.342], [8.368, 5.313, 9.963]]}}, "structure_relaxed_by_dft": {"cubic_cell_side_angstrom": 13.836, "positions_angstrom": {"Ge": [[2.721, 5.272, 1.832], [11.603, 10.078, 12.552], [1.918, 13.519, 13.596], [7.604, 11.129, 5.518], [8.989, 7.4, 1.835], [6.041, 3.06, 6.002], [11.975, 8.0, 9.706], [13.396, 13.67, 0.448], [8.43, 12.252, 7.509], [7.713, 12.054, 3.28], [4.906, 8.123, 11.952], [13.611, 2.808, 7.4], [5.703, 6.114, 13.156], [13.138, 1.239, 4.146], [3.287, 3.394, 8.32], [6.372, 0.318, 3.297], [5.496, 10.071, 5.971], [0.408, 10.604, 7.925], [3.022, 1.293, 1.254], [2.659, 6.676, 8.99], [9.799, 2.009, 2.386], [7.472, 6.597, 7.441], [1.624, 8.199, 10.624], [11.009, 13.731, 13.259], [13.634, 10.489, 1.305], [4.974, 12.158, 12.834], [4.47, 9.256, 3.216], [8.167, 6.296, 13.502], [13.667, 3.178, 12.782], [10.903, 5.798, 9.03], [10.95, 3.987, 0.749]], "S": [[12.556, 3.124, 5.466], [4.676, 6.513, 1.345], [1.602, 10.311, 9.909], [3.087, 1.24, 8.282], [2.693, 4.658, 10.124], [2.705, 8.1, 12.597], [6.653, 2.135, 13.28], [11.271, 8.154, 13.619], [0.121, 1.51, 11.104], [10.557, 0.651, 4.238], [11.161, 10.031, 10.363], [8.47, 7.362, 11.45], [13.691, 10.776, 12.893], [11.192, 10.771, 4.924], [0.284, 13.493, 5.563], [9.171, 4.308, 13.194], [1.806, 3.893, 6.663], [9.225, 0.301, 0.995], [0.681, 9.028, 4.122], [9.36, 8.243, 7.281], [13.475, 7.376, 11.274], [7.62, 2.247, 3.392], [3.053, 11.579, 0.037], [10.203, 11.509, 13.494], [13.039, 8.546, 7.773], [10.233, 2.028, 10.315], [13.768, 12.477, 2.386], [10.588, 5.665, 2.336], [5.299, 4.194, 7.89], [13.603, 2.049, 1.001]], "Sb": [[11.373, 9.197, 2.068], [3.608, 11.443, 4.612], [2.209, 9.4, 6.055], [8.018, 12.824, 11.209], [2.532, 1.783, 3.824], [6.618, 10.061, 12.948], [6.848, 9.803, 2.02], [4.611, 0.594, 5.411], [0.501, 6.614, 0.97], [4.954, 7.474, 5.24], [6.482, 1.068, 10.062], [4.952, 10.313, 8.625], [9.299, 9.22, 4.944], [11.033, 13.262, 7.508], [4.328, 12.985, 10.358], [8.561, 4.616, 5.711], [6.114, 4.255, 2.203], [7.715, 10.539, 9.461], [5.483, 0.448, 0.698], [5.205, 7.53, 9.279], [1.894, 8.97, 1.932], [0.06, 0.157, 7.916], [7.284, 0.842, 7.336], [2.694, 3.491, 13.627], [10.73, 13.449, 10.425], [10.392, 12.327, 2.938], [13.275, 4.615, 9.384], [7.313, 6.332, 3.789], [3.97, 4.267, 4.127], [12.714, 6.904, 3.329], [0.625, 6.218, 7.222], [5.075, 3.739, 12.067], [10.806, 6.346, 6.455], [9.93, 2.05, 7.844], [2.53, 1.143, 11.471], [8.383, 5.452, 9.879]]}}, "structure_as_vasp_had_left_it": {"cubic_cell_side_angstrom": 13.847, "positions_angstrom": {"Ge": [[2.709, 5.276, 1.848], [11.612, 10.122, 12.551], [1.928, 13.541, 13.588], [7.635, 11.081, 5.529], [9.007, 7.408, 1.855], [6.025, 3.051, 6.007], [11.976, 8.02, 9.717], [13.416, 13.707, 0.437], [8.427, 12.208, 7.537], [7.717, 12.054, 3.305], [4.918, 8.122, 11.969], [13.589, 2.83, 7.398], [5.72, 6.117, 13.184], [13.12, 1.254, 4.132], [3.251, 3.392, 8.326], [6.371, 0.31, 3.306], [5.511, 10.05, 5.989], [0.411, 10.618, 7.924], [3.035, 1.305, 1.238], [2.657, 6.681, 8.986], [9.806, 2.027, 2.432], [7.469, 6.592, 7.442], [1.631, 8.208, 10.628], [11.022, 13.799, 13.27], [13.647, 10.518, 1.294], [4.992, 12.17, 12.839], [4.48, 9.227, 3.223], [8.19, 6.303, 13.526], [13.695, 3.209, 12.793], [10.897, 5.806, 9.072], [10.983, 4.002, 0.776]], "S": [[12.551, 3.155, 5.447], [4.682, 6.507, 1.365], [1.605, 10.324, 9.91], [3.012, 1.232, 8.301], [2.679, 4.665, 10.133], [2.71, 8.101, 12.608], [6.677, 2.141, 13.28], [11.263, 8.194, 13.611], [0.121, 1.539, 11.116], [10.557, 0.642, 4.275], [11.178, 10.069, 10.357], [8.467, 7.374, 11.466], [13.707, 10.812, 12.889], [11.22, 10.767, 4.911], [0.273, 13.523, 5.553], [9.217, 4.322, 13.208], [1.781, 3.905, 6.66], [9.243, 0.316, 1.028], [0.677, 9.082, 4.105], [9.377, 8.219, 7.276], [13.483, 7.395, 11.284], [7.615, 2.242, 3.419], [3.061, 11.595, 0.027], [10.217, 11.567, 13.491], [13.036, 8.561, 7.775], [10.249, 2.05, 10.224], [13.777, 12.511, 2.377], [10.614, 5.681, 2.362], [5.283, 4.159, 7.915], [13.654, 2.076, 1.003]], "Sb": [[11.376, 9.231, 2.057], [3.632, 11.435, 4.62], [2.203, 9.394, 6.054], [8.016, 12.847, 11.227], [2.517, 1.788, 3.809], [6.632, 10.066, 12.966], [6.864, 9.8, 2.033], [4.588, 0.585, 5.404], [0.489, 6.63, 0.972], [4.963, 7.448, 5.269], [6.468, 1.054, 10.03], [4.989, 10.299, 8.653], [9.349, 9.188, 4.932], [11.026, 13.163, 7.531], [4.321, 12.969, 10.357], [8.561, 4.583, 5.733], [6.114, 4.262, 2.213], [7.749, 10.506, 9.526], [5.502, 0.453, 0.694], [5.22, 7.5, 9.296], [1.902, 8.993, 1.913], [0.042, 0.16, 7.905], [7.264, 0.782, 7.297], [2.71, 3.511, 13.626], [10.728, 13.482, 10.433], [10.393, 12.346, 2.929], [13.282, 4.628, 9.407], [7.33, 6.331, 3.814], [3.977, 4.264, 4.159], [12.732, 6.954, 3.349], [0.601, 6.237, 7.222], [5.1, 3.746, 12.066], [10.828, 6.302, 6.482], [9.927, 1.971, 7.754], [2.538, 1.159, 11.455], [8.365, 5.455, 9.903]]}}, "notes_on_the_results": {"why_null": "Values of refractive_index that aren't known to be sound are left out. Values of youngs_modulus_gpa, bulk_modulus_gpa and shear_modulus_gpa that aren't known to be sound are left out."}, "run_times": ["melt and quench on a learned NEP in LAMMPS, and an anneal on PET-MAD-S 1.6, 6 runs (97 to 103 atoms): 974 to 1,305 s each on 4 vCPUs (AMD EPYC).", "r²SCAN+rVV10 relaxation in our DFT code, 6 runs (97 to 103 atoms): 46 to 67 s each on 8 vCPUs (AMD EPYC).", "r²SCAN optical spectrum and HSE06 levels in our DFT code, 6 runs (97 to 103 atoms): 92 to 116 s each on 16 vCPUs (AMD EPYC)."]}